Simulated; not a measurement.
{"material": "amorphous Al₂O₃ on InGaAs₂", "family": "amorphous insulators on silicon, germanium and other cubic channels", "design": {"channel": "InGaAs2", "host": "Al", "guest": null, "share": 0.4, "nitrogen": 0}, "what": "one periodic stack of amorphous Al₂O₃ and InGaAs₂(001), with two interfaces", "formula": "Al68Ga24In24As40O114", "method": "A stack is periodic, with two abrupt interfaces on InGaAs₂(001), and has no native oxide, interlayer, hydrogen or fixed charge. Both of the channel's faces end in Ga and In. The insulator has just enough extra anions to take the electrons of the faces' cut bonds. The channel is an unstrained, ordered cell of eight atoms, and not a random alloy. The insulator was melted and quenched between the faces by the learned potential PET-MAD, with every mass set to 25 u, under restraints that keep the channel whole, its back bonds free of anions, the anions apart and the film unpolarised. Then r²SCAN relaxed it for up to about eight steps at one k-point, with the channel's inner planes held, and lined up the two sides by the potentials at their atoms. The insulator's edges are medians over 6 cells of the glass alone, which PET-MAD quenched and r²SCAN relaxed. They are from PBE0 with 1/ε∞ of exact exchange, in one snapshot of PET-MAD's zero-point and 300 K vibrations. The channel's edges are HSE06's at r²SCAN's lattice, with the valence edge raised as spin–orbit coupling raises r²SCAN's. The code is our DFT code, but for the channel's lattice and spin–orbit shift and the glass's ε∞, which are VASP's.", "check_against_measurements": {"summary": "This method failed its check, against internal photoemission from one group on 12 channels and photoemission from seven groups on silicon. Between channels, a change in the insulator's conduction edge over the channel's valence edge was 0.68 eV off (root mean square), where 0.5 was allowed and predicting no change gives 0.70. A change of insulator was 0.69 eV off for electrons, against 0.64, and 0.87 for holes, against 0.92. Without silica, both were about twice as far off as predicting no change. Against internal photoemission, the conduction edges of insulators other than silica lay 0.5 eV too low on silicon, on average, and 0.5 eV too high on germanium. Barriers for holes were 0.7 eV too high on average, and Al₂O₃'s and HfO₂'s on silicon 0.9 to 2.3 eV too high. Nine of the alloy channels weren't compared, SiGe among them. The channel's gap, which the barrier for electrons subtracts, is unchecked, as are the density, the permittivity and the bonds.", "properties": {}}, "caveats": ["The potential feels no long-range field, and it sets where the ions near the interface end up, and so the interface's dipole. Melting eight pairs again in r²SCAN moved their mean barriers by up to 0.7 eV, and the standard errors leave that out.", "A stack has a gap if r²SCAN gives it over 0.3 eV at its one k-point. The others are averaged in, and the mean is unsound if they are the majority.", "By our own rule, a cell is partly crystallised if its cations' strongest Bragg peak is over half a perfect crystal's. Glassy ones have 0.15 to 0.4 of it, and some lie between.", "The hybrid's gaps of these glasses can miss those of real films by about 2 eV either way. Silica's is 9.9 eV against a measured 8.9 (Afanas'ev and Stesmans, 2000)."], "against_photoemission": "In this design's mean, the insulator's conduction edge over the channel's valence edge is 0.17 eV above one group's measured value, and the barrier for holes is 1.03 eV above what follows from that group's gap of the insulator.", "this_stack": {"electron_barrier_ev": 3.006, "hole_barrier_ev": 3.723, "r2scan_gap_at_one_k_point_ev": 1.457}, "mean_of_all_stacks": {"electron_barrier_ev": 3.103, "hole_barrier_ev": 3.626, "percent_with_a_gap": 100.0}, "partly_crystallised": false, "strongest_bragg_peak_of_the_cations": 0.213, "mean_atom_of_the_channel_faces": {"bonds_to_insulator_anions": 2.188, "bonds_to_insulator_cations": 0.5, "bonds_along_the_face": 0.0, "share_with_under_four_bonds": 0.062}, "largest_force_left_ev_angstrom": 0.077, "quench_ps": 13.8, "structure_from_learned_potential": {"lattice_angstrom": [[11.782, 0.0, 0.0], [0.0, 11.782, 0.0], [0.0, 0.0, 32.75]], "sites_fractional": [["Ga", 0.982, 0.9881, 0.4415], ["In", 0.2666, 0.2439, 0.4627], ["Ga", 0.9928, 0.4813, 0.4427], ["In", 0.2876, 0.7957, 0.4525], ["Ga", 0.5041, 0.9927, 0.4403], ["In", 0.7002, 0.2049, 0.4423], ["Ga", 0.497, 0.5168, 0.4445], ["In", 0.7608, 0.7549, 0.4612], ["As", 0.1258, 0.358, 0.4062], ["As", 0.3927, 0.139, 0.4047], ["As", 0.1223, 0.8769, 0.4049], ["As", 0.3824, 0.6443, 0.4034], ["As", 0.609, 0.3765, 0.4028], ["As", 0.8799, 0.1317, 0.4025], ["As", 0.622, 0.8557, 0.4045], ["As", 0.8852, 0.6301, 0.4088], ["Ga", 0.0038, 0.2533, 0.3587], ["In", 0.2555, 0.0085, 0.3608], ["Ga", 0.0041, 0.7517, 0.3606], ["In", 0.2483, 0.5, 0.3622], ["Ga", 0.5004, 0.2532, 0.357], ["In", 0.7481, 0.9948, 0.36], ["Ga", 0.5018, 0.7514, 0.3574], ["In", 0.7531, 0.5021, 0.3611], ["As", 0.1151, 0.125, 0.3148], ["As", 0.385, 0.375, 0.3148], ["As", 0.1151, 0.625, 0.3148], ["As", 0.385, 0.875, 0.3148], ["As", 0.6151, 0.125, 0.3148], ["As", 0.885, 0.375, 0.3148], ["As", 0.6151, 0.625, 0.3148], ["As", 0.885, 0.875, 0.3148], ["Ga", 0.0, 0.0, 0.2698], ["In", 0.25, 0.25, 0.2698], ["Ga", 0.0, 0.5, 0.2698], ["In", 0.25, 0.75, 0.2698], ["Ga", 0.5, 0.0, 0.2698], ["In", 0.75, 0.25, 0.2698], ["Ga", 0.5, 0.5, 0.2698], ["In", 0.75, 0.75, 0.2698], ["As", 0.1151, 0.375, 0.2248], ["As", 0.385, 0.125, 0.2248], ["As", 0.1151, 0.875, 0.2248], ["As", 0.385, 0.625, 0.2248], ["As", 0.6151, 0.375, 0.2248], ["As", 0.885, 0.125, 0.2248], ["As", 0.6151, 0.875, 0.2248], ["As", 0.885, 0.625, 0.2248], ["Ga", 0.0, 0.25, 0.1799], ["In", 0.25, 0.0, 0.1799], ["Ga", 0.0, 0.75, 0.1799], ["In", 0.25, 0.5, 0.1799], ["Ga", 0.5, 0.25, 0.1799], ["In", 0.75, 0.0, 0.1799], ["Ga", 0.5, 0.75, 0.1799], ["In", 0.75, 0.5, 0.1799], ["As", 0.1151, 0.125, 0.1349], ["As", 0.385, 0.375, 0.1349], ["As", 0.1151, 0.625, 0.1349], ["As", 0.385, 0.875, 0.1349], ["As", 0.6151, 0.125, 0.1349], ["As", 0.885, 0.375, 0.1349], ["As", 0.6151, 0.625, 0.1349], ["As", 0.885, 0.875, 0.1349], ["Ga", 0.0044, 0.0015, 0.0871], ["In", 0.2457, 0.2501, 0.0886], ["Ga", 0.9986, 0.5025, 0.0933], ["In", 0.2516, 0.7516, 0.0875], ["Ga", 0.4976, 0.0034, 0.0909], ["In", 0.7516, 0.2464, 0.0883], ["Ga", 0.496, 0.5055, 0.0903], ["In", 0.7504, 0.7507, 0.0916], ["As", 0.1157, 0.3925, 0.0477], ["As", 0.3711, 0.1059, 0.0424], ["As", 0.1248, 0.8776, 0.0371], ["As", 0.3908, 0.633, 0.0401], ["As", 0.6186, 0.3876, 0.0476], ["As", 0.8916, 0.1251, 0.0402], ["As", 0.6332, 0.8951, 0.05], ["As", 0.8764, 0.6153, 0.0499], ["Ga", 0.9757, 0.2942, 0.0052], ["In", 0.2885, 0.9549, 0.9822], ["Ga", 0.9908, 0.739, 0.0067], ["In", 0.2335, 0.5224, 0.9961], ["Ga", 0.4655, 0.2767, 0.0216], ["In", 0.7745, 0.9833, 0.9935], ["Ga", 0.5328, 0.7642, 0.0069], ["In", 0.7447, 0.5114, 0.994], ["O", 0.0983, 0.0076, 0.8672], ["O", 0.3665, 0.3549, 0.9912], ["Al", 0.9054, 0.821, 0.7887], ["O", 0.9896, 0.7994, 0.6343], ["O", 0.817, 0.9401, 0.777], ["Al", 0.8666, 0.5068, 0.5733], ["Al", 0.3382, 0.3389, 0.9394], ["O", 0.8737, 0.2833, 0.5367], ["O", 0.5018, 0.5762, 0.905], ["Al", 0.0119, 0.596, 0.9329], ["O", 0.5167, 0.0778, 0.9103], ["O", 0.4182, 0.3722, 0.6873], ["Al", 0.2756, 0.6971, 0.7212], ["Al", 0.9877, 0.1703, 0.7769], ["Al", 0.2716, 0.3431, 0.6673], ["O", 0.2174, 0.0031, 0.7115], ["Al", 0.6008, 0.0663, 0.7312], ["Al", 0.867, 0.1601, 0.5667], ["O", 0.2951, 0.2022, 0.9249], ["Al", 0.7677, 0.3111, 0.9402], ["O", 0.8838, 0.3944, 0.4746], ["O", 0.0975, 0.6127, 0.8204], ["O", 0.3607, 0.9926, 0.6574], ["O", 0.629, 0.9075, 0.5543], ["O", 0.8988, 0.6981, 0.7628], ["O", 0.8546, 0.3427, 0.8965], ["Al", 0.4141, 0.5114, 0.6666], ["Al", 0.0037, 0.5487, 0.8551], ["Al", 0.7971, 0.3387, 0.6447], ["O", 0.5331, 0.8429, 0.6228], ["Al", 0.5442, 0.2939, 0.7024], ["O", 0.3971, 0.8081, 0.7302], ["Al", 0.6516, 0.8332, 0.669], ["O", 0.9466, 0.423, 0.8267], ["Al", 0.3663, 0.4244, 0.5172], ["O", 0.3886, 0.6074, 0.7043], ["O", 0.2929, 0.7221, 0.9053], ["O", 0.7802, 0.219, 0.6078], ["Al", 0.499, 0.0402, 0.6625], ["Al", 0.6554, 0.0243, 0.521], ["O", 0.651, 0.3065, 0.6614], ["Al", 0.1908, 0.6864, 0.8617], ["O", 0.6352, 0.0507, 0.4682], ["O", 0.2279, 0.8223, 0.8445], ["O", 0.8566, 0.5839, 0.8619], ["O", 0.2864, 0.4826, 0.9339], ["O", 0.4695, 0.4937, 0.5479], ["Al", 0.9756, 0.094, 0.8691], ["O", 0.7998, 0.8986, 0.6909], ["O", 0.0372, 0.8628, 0.7047], ["O", 0.656, 0.4401, 0.8613], ["O", 0.2386, 0.7914, 0.6793], ["Al", 0.525, 0.2366, 0.5333], ["O", 0.6066, 0.6762, 0.5655], ["O", 0.3582, 0.685, 0.5817], ["Al", 0.6273, 0.2164, 0.6156], ["Al", 0.5002, 0.6931, 0.7311], ["O", 0.2947, 0.4669, 0.6351], ["O", 0.1936, 0.0147, 0.787], ["O", 0.9278, 0.2899, 0.7542], ["O", 0.4547, 0.8818, 0.9758], ["O", 0.5087, 0.1506, 0.6972], ["Al", 0.5264, 0.9393, 0.9318], ["O", 0.8682, 0.6104, 0.9505], ["Al", 0.0054, 0.3273, 0.911], ["O", 0.9003, 0.6481, 0.5867], ["Al", 0.7765, 0.7307, 0.9535], ["O", 0.0623, 0.2016, 0.8888], ["Al", 0.7018, 0.0616, 0.9033], ["O", 0.0889, 0.6341, 0.9771], ["Al", 0.2284, 0.0743, 0.6622], ["Al", 0.2209, 0.325, 0.7598], ["O", 0.3908, 0.2777, 0.5143], ["O", 0.5629, 0.0767, 0.617], ["O", 0.4581, 0.3309, 0.9055], ["O", 0.4744, 0.434, 0.8142], ["O", 0.0029, 0.031, 0.4953], ["O", 0.1603, 0.3485, 0.7094], ["O", 0.7406, 0.7622, 0.6252], ["Al", 0.8348, 0.0089, 0.7291], ["O", 0.4843, 0.5705, 0.6256], ["O", 0.6655, 0.0183, 0.8498], ["O", 0.9632, 0.4842, 0.7375], ["O", 0.6757, 0.9486, 0.941], ["O", 0.5371, 0.0315, 0.7753], ["O", 0.3409, 0.2424, 0.7747], ["Al", 0.3276, 0.9022, 0.6991], ["Al", 0.2533, 0.1429, 0.8022], ["O", 0.5812, 0.9515, 0.6928], ["O", 0.2751, 0.9743, 0.9184], ["O", 0.1131, 0.005, 0.6398], ["Al", 0.8058, 0.439, 0.8541], ["O", 0.366, 0.4549, 0.4662], ["Al", 0.8952, 0.9311, 0.5179], ["O", 0.1629, 0.8389, 0.599], ["O", 0.9807, 0.8873, 0.56], ["O", 0.5299, 0.0877, 0.5395], ["O", 0.3787, 0.9119, 0.5613], ["O", 0.6111, 0.7164, 0.6978], ["Al", 0.0956, 0.9621, 0.7432], ["Al", 0.7761, 0.7059, 0.8572], ["O", 0.8693, 0.8266, 0.9791], ["Al", 0.3607, 0.5316, 0.5882], ["O", 0.2347, 0.8289, 0.5115], ["O", 0.849, 0.0304, 0.8848], ["Al", 0.8045, 0.9855, 0.8312], ["Al", 0.2996, 0.9731, 0.5165], ["O", 0.4999, 0.1906, 0.8365], ["Al", 0.9734, 0.6283, 0.7262], ["O", 0.2578, 0.4773, 0.5504], ["Al", 0.5749, 0.7026, 0.8883], ["O", 0.5593, 0.2943, 0.5797], ["Al", 0.1096, 0.1134, 0.5198], ["O", 0.4014, 0.9262, 0.4747], ["O", 0.7294, 0.1723, 0.9369], ["Al", 0.8828, 0.4202, 0.7779], ["Al", 0.12, 0.5327, 0.5398], ["O", 0.8396, 0.3548, 0.9854], ["O", 0.3107, 0.579, 0.8495], ["O", 0.7444, 0.4866, 0.5402], ["O", 0.7149, 0.7398, 0.9049], ["Al", 0.6024, 0.5546, 0.5337], ["O", 0.7967, 0.794, 0.5252], ["O", 0.6621, 0.4192, 0.9441], ["O", 0.0785, 0.4876, 0.4907], ["Al", 0.3509, 0.5856, 0.9017], ["Al", 0.7711, 0.3634, 0.5101], ["O", 0.2317, 0.0823, 0.4846], ["O", 0.2546, 0.2103, 0.6502], ["O", 0.41, 0.961, 0.8461], ["O", 0.0388, 0.4706, 0.9019], ["Al", 0.4804, 0.2897, 0.7951], ["Al", 0.201, 0.1084, 0.8951], ["O", 0.8441, 0.8268, 0.8383], ["O", 0.7375, 0.1136, 0.725], ["Al", 0.4235, 0.1828, 0.8854], ["O", 0.7505, 0.4645, 0.7961], ["O", 0.4928, 0.8228, 0.8986], ["O", 0.0584, 0.672, 0.8894], ["O", 0.1288, 0.2263, 0.7847], ["O", 0.9989, 0.4512, 0.5589], ["O", 0.0057, 0.1131, 0.5711], ["O", 0.0556, 0.2987, 0.9593], ["Al", 0.525, 0.0365, 0.8271], ["Al", 0.9977, 0.3568, 0.5135], ["Al", 0.0844, 0.9859, 0.5857], ["O", 0.92, 0.1078, 0.8191], ["Al", 0.6107, 0.5205, 0.8114], ["O", 0.2494, 0.4571, 0.7793], ["Al", 0.7088, 0.787, 0.569], ["O", 0.6378, 0.6593, 0.8403], ["Al", 0.5668, 0.4355, 0.9036], ["Al", 0.5088, 0.9644, 0.5804], ["O", 0.6009, 0.5795, 0.4811], ["Al", 0.4972, 0.7076, 0.6033], ["O", 0.8926, 0.6612, 0.6817], ["Al", 0.0201, 0.7551, 0.5827], ["O", 0.1263, 0.6341, 0.7275], ["O", 0.2865, 0.1547, 0.8535], ["Al", 0.1211, 0.855, 0.6538], ["O", 0.7975, 0.0495, 0.5367], ["Al", 0.1681, 0.5823, 0.7762], ["Al", 0.8251, 0.6363, 0.6346], ["O", 0.9249, 0.3318, 0.6685], ["O", 0.2926, 0.662, 0.7748], ["O", 0.5144, 0.6064, 0.7758], ["O", 0.1948, 0.0303, 0.5538], ["Al", 0.377, 0.5482, 0.7995], ["O", 0.8696, 0.8965, 0.4643], ["O", 0.8026, 0.4846, 0.623], ["O", 0.1078, 0.2595, 0.5066], ["O", 0.0447, 0.8743, 0.788], ["Al", 0.3424, 0.8655, 0.8805], ["Al", 0.0013, 0.3547, 0.711], ["O", 0.6549, 0.6837, 0.9819], ["Al", 0.141, 0.9248, 0.8252], ["O", 0.5693, 0.3064, 0.7535], ["Al", 0.2645, 0.7909, 0.5631], ["Al", 0.9142, 0.8139, 0.6796], ["O", 0.1217, 0.6694, 0.5572], ["O", 0.9814, 0.0636, 0.7381], ["O", 0.6508, 0.2792, 0.5013]]}, "structure_after_r2scan": {"lattice_angstrom": [[11.782, 0.0, 0.0], [0.0, 11.782, 0.0], [0.0, 0.0, 32.75]], "sites_fractional": [["Ga", 0.9824, 0.986, 0.4419], ["In", 0.266, 0.2413, 0.4633], ["Ga", 0.9906, 0.4761, 0.443], ["In", 0.2868, 0.791, 0.453], ["Ga", 0.5036, 0.9877, 0.4407], ["In", 0.6966, 0.1983, 0.4425], ["Ga", 0.4923, 0.5052, 0.4452], ["In", 0.7633, 0.7537, 0.4606], ["As", 0.1242, 0.3533, 0.4064], ["As", 0.3933, 0.1366, 0.4054], ["As", 0.1222, 0.8729, 0.4053], ["As", 0.3818, 0.6388, 0.4044], ["As", 0.6079, 0.3709, 0.4029], ["As", 0.8794, 0.1304, 0.4035], ["As", 0.6213, 0.8515, 0.4046], ["As", 0.8861, 0.6274, 0.4089], ["Ga", 0.0016, 0.2512, 0.3587], ["In", 0.2545, 0.0067, 0.3614], ["Ga", 0.0033, 0.7503, 0.3605], ["In", 0.2462, 0.4972, 0.3627], ["Ga", 0.4988, 0.2509, 0.3569], ["In", 0.7475, 0.9936, 0.3606], ["Ga", 0.4995, 0.7482, 0.3577], ["In", 0.7516, 0.5002, 0.3618], ["As", 0.1151, 0.125, 0.3148], ["As", 0.385, 0.375, 0.3148], ["As", 0.1151, 0.625, 0.3148], ["As", 0.385, 0.875, 0.3148], ["As", 0.6151, 0.125, 0.3148], ["As", 0.885, 0.375, 0.3148], ["As", 0.6151, 0.625, 0.3148], ["As", 0.885, 0.875, 0.3148], ["Ga", 0.0, 0.0, 0.2698], ["In", 0.25, 0.25, 0.2698], ["Ga", 0.0, 0.5, 0.2698], ["In", 0.25, 0.75, 0.2698], ["Ga", 0.5, 0.0, 0.2698], ["In", 0.75, 0.25, 0.2698], ["Ga", 0.5, 0.5, 0.2698], ["In", 0.75, 0.75, 0.2698], ["As", 0.1151, 0.375, 0.2248], ["As", 0.385, 0.125, 0.2248], ["As", 0.1151, 0.875, 0.2248], ["As", 0.385, 0.625, 0.2248], ["As", 0.6151, 0.375, 0.2248], ["As", 0.885, 0.125, 0.2248], ["As", 0.6151, 0.875, 0.2248], ["As", 0.885, 0.625, 0.2248], ["Ga", 0.0, 0.25, 0.1799], ["In", 0.25, 0.0, 0.1799], ["Ga", 0.0, 0.75, 0.1799], ["In", 0.25, 0.5, 0.1799], ["Ga", 0.5, 0.25, 0.1799], ["In", 0.75, 0.0, 0.1799], ["Ga", 0.5, 0.75, 0.1799], ["In", 0.75, 0.5, 0.1799], ["As", 0.1151, 0.125, 0.1349], ["As", 0.385, 0.375, 0.1349], ["As", 0.1151, 0.625, 0.1349], ["As", 0.385, 0.875, 0.1349], ["As", 0.6151, 0.125, 0.1349], ["As", 0.885, 0.375, 0.1349], ["As", 0.6151, 0.625, 0.1349], ["As", 0.885, 0.875, 0.1349], ["Ga", 0.0042, 0.9995, 0.0873], ["In", 0.2458, 0.2494, 0.0883], ["Ga", 0.9984, 0.5026, 0.0926], ["In", 0.2501, 0.7519, 0.0872], ["Ga", 0.4988, 0.0017, 0.0907], ["In", 0.7512, 0.2465, 0.0887], ["Ga", 0.4952, 0.5055, 0.0902], ["In", 0.7498, 0.7513, 0.0914], ["As", 0.1134, 0.3893, 0.0469], ["As", 0.3715, 0.1041, 0.0427], ["As", 0.1217, 0.8771, 0.0369], ["As", 0.3882, 0.6303, 0.04], ["As", 0.6178, 0.3869, 0.0477], ["As", 0.8877, 0.1211, 0.0414], ["As", 0.6323, 0.895, 0.049], ["As", 0.8724, 0.6124, 0.0496], ["Ga", 0.972, 0.287, 0.0061], ["In", 0.2853, 0.9571, 0.9826], ["Ga", 0.986, 0.7378, 0.0067], ["In", 0.2301, 0.5202, 0.9962], ["Ga", 0.466, 0.2743, 0.0216], ["In", 0.7713, 0.9857, 0.9916], ["Ga", 0.5289, 0.7621, 0.0073], ["In", 0.7415, 0.5065, 0.993], ["O", 0.0928, 0.9982, 0.8671], ["O", 0.3647, 0.3495, 0.9914], ["Al", 0.8997, 0.8098, 0.7896], ["O", 0.9874, 0.7904, 0.6345], ["O", 0.8117, 0.9285, 0.7776], ["Al", 0.8636, 0.4992, 0.5739], ["Al", 0.332, 0.3297, 0.9401], ["O", 0.8716, 0.2753, 0.5364], ["O", 0.4969, 0.566, 0.9062], ["Al", 0.0041, 0.5886, 0.9341], ["O", 0.5144, 0.0706, 0.911], ["O", 0.4153, 0.3631, 0.6875], ["Al", 0.2699, 0.6871, 0.7222], ["Al", 0.9822, 0.1602, 0.7774], ["Al", 0.2682, 0.3345, 0.6678], ["O", 0.2119, 0.9926, 0.7121], ["Al", 0.5957, 0.0564, 0.7321], ["Al", 0.8664, 0.1533, 0.5669], ["O", 0.2894, 0.1922, 0.9259], ["Al", 0.7627, 0.2979, 0.9418], ["O", 0.8817, 0.3901, 0.475], ["O", 0.0931, 0.6005, 0.822], ["O", 0.3566, 0.9825, 0.6585], ["O", 0.6294, 0.8993, 0.5551], ["O", 0.8944, 0.6853, 0.7647], ["O", 0.8462, 0.3278, 0.8968], ["Al", 0.4106, 0.5029, 0.6672], ["Al", 0.997, 0.5385, 0.8565], ["Al", 0.7942, 0.3295, 0.6451], ["O", 0.5308, 0.8348, 0.6234], ["Al", 0.5408, 0.2837, 0.7029], ["O", 0.3913, 0.7979, 0.7315], ["Al", 0.647, 0.8233, 0.6698], ["O", 0.9407, 0.4129, 0.8275], ["Al", 0.3634, 0.4157, 0.5186], ["O", 0.3832, 0.5977, 0.7051], ["O", 0.2864, 0.7119, 0.9068], ["O", 0.7787, 0.2101, 0.6081], ["Al", 0.4954, 0.0294, 0.6629], ["Al", 0.6558, 0.0156, 0.5215], ["O", 0.6489, 0.2967, 0.6622], ["Al", 0.1851, 0.676, 0.8632], ["O", 0.6356, 0.0433, 0.4688], ["O", 0.2219, 0.8117, 0.8455], ["O", 0.8494, 0.5727, 0.8626], ["O", 0.2795, 0.4734, 0.9342], ["O", 0.4657, 0.4857, 0.5493], ["Al", 0.97, 0.0844, 0.8691], ["O", 0.7958, 0.89, 0.6913], ["O", 0.0322, 0.854, 0.7051], ["O", 0.6497, 0.4292, 0.8618], ["O", 0.2338, 0.7816, 0.6803], ["Al", 0.5241, 0.2285, 0.5341], ["O", 0.6054, 0.6679, 0.566], ["O", 0.3563, 0.6787, 0.5817], ["Al", 0.6257, 0.2067, 0.6163], ["Al", 0.4948, 0.6832, 0.7321], ["O", 0.2908, 0.4586, 0.6358], ["O", 0.1893, 0.0037, 0.7876], ["O", 0.9236, 0.2806, 0.755], ["O", 0.4489, 0.8791, 0.9763], ["O", 0.5049, 0.1407, 0.6974], ["Al", 0.5208, 0.9304, 0.9318], ["O", 0.8606, 0.607, 0.9511], ["Al", 0.9979, 0.3156, 0.9116], ["O", 0.8953, 0.6413, 0.587], ["Al", 0.77, 0.7294, 0.9538], ["O", 0.057, 0.1931, 0.8879], ["Al", 0.6963, 0.0508, 0.9037], ["O", 0.0815, 0.6279, 0.978], ["Al", 0.2253, 0.0653, 0.6631], ["Al", 0.2159, 0.3149, 0.7606], ["O", 0.3895, 0.2694, 0.5159], ["O", 0.5598, 0.0677, 0.6177], ["O", 0.4509, 0.3215, 0.9056], ["O", 0.4685, 0.4232, 0.8148], ["O", 0.0043, 0.0257, 0.4958], ["O", 0.1561, 0.3394, 0.7101], ["O", 0.7379, 0.7542, 0.6261], ["Al", 0.8296, 0.9988, 0.7299], ["O", 0.4797, 0.564, 0.6264], ["O", 0.6599, 0.0092, 0.8501], ["O", 0.9564, 0.4743, 0.7376], ["O", 0.6704, 0.9359, 0.9405], ["O", 0.5308, 0.0216, 0.7758], ["O", 0.3356, 0.232, 0.7754], ["Al", 0.323, 0.8923, 0.7003], ["Al", 0.2482, 0.1324, 0.8028], ["O", 0.5775, 0.9419, 0.6936], ["O", 0.2692, 0.9661, 0.9184], ["O", 0.1099, 0.9971, 0.6404], ["Al", 0.7992, 0.4272, 0.8546], ["O", 0.3603, 0.4425, 0.4669], ["Al", 0.896, 0.9258, 0.5182], ["O", 0.1619, 0.8322, 0.5995], ["O", 0.98, 0.8809, 0.5605], ["O", 0.5308, 0.0795, 0.5399], ["O", 0.3782, 0.9064, 0.5617], ["O", 0.6054, 0.7067, 0.6987], ["Al", 0.0902, 0.9518, 0.7438], ["Al", 0.7694, 0.6949, 0.8576], ["O", 0.8652, 0.825, 0.9788], ["Al", 0.3567, 0.5254, 0.5889], ["O", 0.2344, 0.8239, 0.5121], ["O", 0.8435, 0.0209, 0.8851], ["Al", 0.7988, 0.975, 0.8317], ["Al", 0.2994, 0.9685, 0.517], ["O", 0.4945, 0.1806, 0.8369], ["Al", 0.9678, 0.6189, 0.727], ["O", 0.2545, 0.4707, 0.5511], ["Al", 0.5688, 0.6926, 0.889], ["O", 0.5587, 0.2853, 0.5805], ["Al", 0.1101, 0.1087, 0.5206], ["O", 0.4002, 0.9209, 0.4748], ["O", 0.7311, 0.1546, 0.9411], ["Al", 0.8776, 0.4108, 0.7786], ["Al", 0.117, 0.5258, 0.5401], ["O", 0.837, 0.3495, 0.9854], ["O", 0.3072, 0.5706, 0.8504], ["O", 0.7415, 0.478, 0.5412], ["O", 0.7084, 0.7303, 0.905], ["Al", 0.5993, 0.5446, 0.5348], ["O", 0.7966, 0.7882, 0.5251], ["O", 0.6552, 0.4039, 0.9448], ["O", 0.0765, 0.4817, 0.4909], ["Al", 0.3461, 0.5763, 0.9026], ["Al", 0.7688, 0.3567, 0.5101], ["O", 0.2328, 0.0788, 0.4855], ["O", 0.2533, 0.201, 0.6513], ["O", 0.4045, 0.9513, 0.8473], ["O", 0.0278, 0.4605, 0.9041], ["Al", 0.475, 0.2794, 0.7956], ["Al", 0.1951, 0.0999, 0.8953], ["O", 0.8376, 0.8163, 0.8391], ["O", 0.7324, 0.1034, 0.7266], ["Al", 0.4177, 0.1736, 0.8858], ["O", 0.7445, 0.453, 0.7965], ["O", 0.4859, 0.8122, 0.8995], ["O", 0.0523, 0.6614, 0.8904], ["O", 0.1238, 0.215, 0.785], ["O", 0.9958, 0.4446, 0.5591], ["O", 0.0051, 0.1068, 0.5716], ["O", 0.0469, 0.2785, 0.9592], ["Al", 0.5187, 0.0264, 0.8276], ["Al", 0.9953, 0.3506, 0.5136], ["Al", 0.0836, 0.9794, 0.5861], ["O", 0.9138, 0.097, 0.8192], ["Al", 0.6045, 0.5094, 0.8121], ["O", 0.2437, 0.4466, 0.7805], ["Al", 0.709, 0.778, 0.5692], ["O", 0.631, 0.6481, 0.841], ["Al", 0.5609, 0.4247, 0.9041], ["Al", 0.5088, 0.9568, 0.5806], ["O", 0.5945, 0.5642, 0.4823], ["Al", 0.4955, 0.7, 0.6035], ["O", 0.8886, 0.6537, 0.6824], ["Al", 0.0174, 0.7478, 0.5828], ["O", 0.1205, 0.6243, 0.7287], ["O", 0.2813, 0.1465, 0.854], ["Al", 0.118, 0.8467, 0.6542], ["O", 0.7977, 0.0422, 0.537], ["Al", 0.1627, 0.572, 0.7775], ["Al", 0.8216, 0.6281, 0.6352], ["O", 0.9219, 0.3208, 0.6689], ["O", 0.287, 0.6513, 0.7756], ["O", 0.5091, 0.5953, 0.7764], ["O", 0.1941, 0.0241, 0.5544], ["Al", 0.372, 0.5384, 0.8005], ["O", 0.8713, 0.893, 0.4645], ["O", 0.801, 0.4762, 0.6239], ["O", 0.1066, 0.2545, 0.5072], ["O", 0.0389, 0.8641, 0.7886], ["Al", 0.3356, 0.8557, 0.8815], ["Al", 0.9968, 0.3452, 0.7117], ["O", 0.6496, 0.6805, 0.9823], ["Al", 0.1358, 0.914, 0.8256], ["O", 0.5641, 0.2953, 0.7541], ["Al", 0.2641, 0.7864, 0.5637], ["Al", 0.9102, 0.8062, 0.6793], ["O", 0.1173, 0.6624, 0.5575], ["O", 0.976, 0.0536, 0.7387], ["O", 0.6477, 0.2731, 0.5013]]}, "definitions": "The barrier for holes is the channel's valence edge less the insulator's, and that for electrons is the insulator's conduction edge less the channel's. By our own rule, the glass's valence edge passes over one filled level for every 20 anions, which in oxides usually puts it 0.2 to 0.7 eV under the highest, and with nitrogen can put it further. Its conduction edge passes over up to as many empty levels that are spread over fewer than ten atoms.", "run_times": ["r²SCAN and HSE06 on the channel's crystal in our DFT code (8 atoms): 279 s on 16 vCPUs (AMD EPYC).", "melt, quench and vibrations of the glass with PET-MAD, 6 runs (125 atoms): 1,840 to 2,189 s each on 4 vCPUs (Intel Xeon).", "r²SCAN relaxation of the glass in our DFT code, 6 runs (125 atoms): 111 to 282 s each on 16 vCPUs (AMD EPYC, Intel Xeon).", "levels of the glass in our DFT code, once with HSE06 and twice with dielectric-dependent PBE0, 6 runs (125 atoms): 141 to 354 s each on 16 vCPUs (AMD EPYC, Intel Xeon).", "melt and quench of the insulator on the channel with PET-MAD, 10 runs (270 atoms): 968 to 1,851 s each on 16 vCPUs (AMD EPYC, Intel Xeon).", "r²SCAN relaxation of the stack in our DFT code, 10 runs (270 atoms): 199 to 437 s each on 16 vCPUs (AMD EPYC, Intel Xeon)."]}